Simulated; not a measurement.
{"property": "capture of carriers at a defect's level", "host": "bixbyite In₂O₃", "formula": "In2O3", "space_group": "Ia-3", "defect": "Al on a site of In next to Si on a site of In", "symbol": "Al_In–Si_In", "level": "(+2/+1)", "lies_on": "site 1 of In's 2 kinds (6 O at a mean 2.18 Å in the crystal) and site 2 of In's 2 kinds (6 O at a mean 2.19 Å in the crystal)", "method": "Every value is calculated by DFT, and not measured, in our plane-wave PAW DFT code. Each is under its method's name: the screened hybrid HSE06; DD-r²SCAN, which is r²SCAN with a share of 1/ε∞ = 0.232 of unscreened exact exchange; the middle-range hybrid HISS; or plain r²SCAN, whose gap is too narrow. The cell has 160 sites, on r²SCAN's lattice, with one mean-value k-point and smooth cutoffs centred on 510 eV (HSE06 and HISS) and 540 eV (DD-r²SCAN and r²SCAN). Each charge's start came from a search of many sites, shapes and spins in r²SCAN and HSE06, on an earlier build. HSE06 relaxed those starts. To find two states that a downhill path joins, one charge's structure is then given the other charge and relaxed. Each method relaxed both states at those spins, and followed each along the line through the minima, with closed shells kept unpolarised. Lower electronic states were searched for at both minima's structures, and not at the other points. The points take a looser SCF tolerance than the default, which moved a test's energy by under 0.2 meV. Where the carrier leaves its orbital on the defect, the difference of the two curves is extended as a straight line. Levels have Kumagai and Oba's correction (Phys. Rev. B 89, 195205), and count from that method's own band edges. The ions beyond the cell are added, as a second vibration that a point charge displaces, to the relaxation energies, Huang–Rhys factors, light, barriers and cross-sections. Cross-sections follow Alkauskas, Yan and Van de Walle (Phys. Rev. B 90, 075202), on each method's anharmonic curves. All take HSE06's electron–phonon coupling with the bands within 26 meV of the edge, uncorrected for the cell's charge, and a point charge's Sommerfeld factor at HSE06's harmonic mean mass. That analysis is by our own code. There is no spin–orbit coupling, dispersion term, vibrational entropy or narrowing of the gap by vibrations.", "lab_check": {"result": "This kind missed most of the marks that were set before it was compared with measurements. Only its levels passed. The figures are HSE06's, mostly for Si, Ge and GaN, and no gate oxide or silicon nitride was checked.", "levels": "Passed in HSE06 and DD-r²SCAN, and missed in the other two. 55 of 57 were found, and missed by 0.13 eV on average (10% of the gap), and by up to 0.67. DD-r²SCAN's missed by 0.13, HISS's by 0.18 and r²SCAN's by 0.28. Differences within a host missed by 0.14 eV, which is 90% of their mean size, though those over 0.2 eV had the right sign in 93% of pairs. The only three in oxides (Ga₂O₃ and ZnO) were all about 0.4 eV too shallow (34 to 71% of their depth). HSE06's gaps of GaN and AlN are 8% too narrow, and the other hybrids' 5 to 16% too wide. Oxides' gaps may be further off.", "relaxation_energies": "Missed. 20 were too large by 0.17 eV on average (53% of the measured mean), as an offset and not a factor, and the other hybrids' were larger still. In GaN about 0.07 eV of that comes from how the measured ones are defined. Changes within a host were good to 28%, and those over 0.1 eV had the right sign in 96% of pairs. Ten phonon energies were 37% too low, largely as they leave out the ions beyond the cell.", "light": "Missed. All 16 energies were too low, by 0.45 eV on average (17%; DD-r²SCAN's missed by 12% and HISS's by 11%) and by up to 1.3 in ZnO, though changes over 0.2 eV within a host all had the right sign. Ten widths in GaN were within 11% on average, but their order was unreliable.", "cross_sections": "Missed badly. 30 of 44 got a value. The 16 that release under three times their relaxation energy were off by a median factor of 10, and by up to 10⁵. The other 14 were off by a median factor of about 6,000, and by up to 10¹⁰ or more, nearly all too low, as were all 7 at attractive centres.", "barriers": "Missed. The cross-sections' own had a value for only 11, which missed by 0.02 eV on average, or as much as their size. Of the 16 classical barriers on the curves, 8 were under 0.1 eV, and the rest were 0.12 to 2.3 eV. So a high barrier or a small cross-section here doesn't show that the real capture is slow."}, "known_error": "A random sample, of 69 levels of 25 defects, was repeated in HSE06 in a cell about twice as large, at one k-point. In gaps over 2 eV the levels moved by 0.3% of the gap on average, the relaxation energies by 1.5% of their mean and the barriers by 5% of theirs. In narrower gaps those were 1.3%, 7% and 27%, the last mostly in a few cases. Cross-sections typically moved under twofold, but at worst by over 10⁵ (in Ge). By the later, fuller set of those repeats, about one in nine distances between the minima, and one in seven Huang–Rhys factors, moved by 10% or more. Searching 26 crossings in all coordinates changed their barriers by about 20% of their mean, and lowered 5 by over 0.1 eV. In a small cell, VASP's HSE06 repeated 172 sums of the two relaxation energies to 0.3% of their mean in the wider gaps, and to 0.5% in the narrower. In one more it ended in another electronic state, and was 55% higher. A barrier that rests on an extended curve is rough. Searching 61 defects again, with three times the random moves, found a lower state at 7 of their 183 stable charges (4%).", "definitions": "Q is the mass-weighted distance along the straight line from the higher charge's minimum (x = 0) to the lower's (x = 1). A charge's relaxation energy is its energy at the other's structure above its own minimum. Its phonon energy is from the cell's curvature along Q about that minimum, and its Huang–Rhys factor counts the phonons in its relaxation. A barrier on the curves is the least classical energy at which the two states meet, with the carrier at its band's edge. Tunnelling or a crossing off the line can make a real activation energy far lower, and a repulsive centre's field adds to it. Marcus's is (released − λ)²/4λ, for the mean relaxation energy λ, where the two are within twofold. A capture is inverted if it releases more than the final charge's relaxation energy. Light's energies are vertical ones, between the level and that band's edge. They're given where they lie in the gap and both charges keep the carrier on the defect, and don't show that it glows. A width is at half height, for a Gaussian. It takes one vibration along the line for all those in the cell, and so is narrower than they would give wherever soft and stiff ones both take part. A cross-section is for direct capture by many phonons alone, into one final structure, and is the coefficient over √(3kT/m), with the density-of-states mass. It leaves out capture through excited or hydrogen-like states, other vibrations, Auger capture and light, so a real one can be far larger. The carrier is taken to be in its band, though many oxides trap holes by themselves. A host's atom between the sites, with an empty site beside it, has sometimes just swung aside by about 1 Å, with its bonds whole. A small v is a vacancy.", "notes_with_values_in_HSE06_unless_they_name_another_method": ["In this host HSE06 traps a hole with no defect, about 0.12 eV from its band's edge. So a defect binds one only by as much as its level is deeper than that.", "Some of these results are doubtful; see the notes after them."], "band_gap_eV": {"HSE06": 2.6, "DD-r²SCAN": 3.52, "HISS": 3.55, "r²SCAN": 1.67}, "level_above_valence_band_eV": {"HSE06": 0.6, "DD-r²SCAN": 1.15, "HISS": 1.09, "r²SCAN": 0.0}, "distance_between_the_minima_u½Å": {"HSE06": 3.13, "DD-r²SCAN": 3.25, "HISS": 3.45, "r²SCAN": 2.75}, "longest_move_of_an_atom_Å": {"HSE06": 0.24, "DD-r²SCAN": 0.23, "HISS": 0.25, "r²SCAN": 0.27}, "part_of_each_relaxation_energy_from_ions_beyond_the_cell_eV": 0.22, "states": [{"charge": 2, "net_spin_μB": 1, "structure_in_HSE06": "One Al lies 0.36 Å from a 6-fold site of In, with 5 O at 1.83 to 1.97 Å. One Si lies 0.35 Å from a 6-fold site of In, with 4 O at 1.65 to 1.68 Å. Those two atoms are 3.87 Å apart.", "relaxation_is_a_rough_one_from_an_extended_curve_in": "r²SCAN", "relaxation_energy_eV": {"HSE06": 0.96, "DD-r²SCAN": 1.13, "HISS": 1.24, "r²SCAN": 0.73}, "phonon_energy_meV": {"HSE06": 27, "DD-r²SCAN": 27, "HISS": 27, "r²SCAN": 26}, "Huang_Rhys_factor": {"HSE06": 30.0, "DD-r²SCAN": 36.0, "HISS": 41.0, "r²SCAN": 22.0}}, {"charge": 1, "net_spin_μB": 0, "structure_in_HSE06": "One Al lies 0.34 Å from a 6-fold site of In, with 5 O at 1.84 to 1.97 Å. One Si lies 0.35 Å from a 6-fold site of In, with 4 O at 1.66 to 1.69 Å. Those two atoms are 3.85 Å apart.", "relaxation_energy_eV": {"HSE06": 1.23, "DD-r²SCAN": 1.26, "HISS": 1.34, "r²SCAN": 1.07}, "phonon_energy_meV": {"HSE06": 30, "DD-r²SCAN": 29, "HISS": 29, "r²SCAN": 30}, "Huang_Rhys_factor": {"HSE06": 37.0, "DD-r²SCAN": 38.0, "HISS": 42.0, "r²SCAN": 31.0}}], "electron_capture": {"reaction": "Al_In–Si_In(+2) + e⁻ → Al_In–Si_In(+1)", "centre": "attractive", "energy_released_eV": {"HSE06": 2.01, "DD-r²SCAN": 2.37, "HISS": 2.46, "r²SCAN": 1.67}, "barrier_on_the_curves_eV": {"r²SCAN": 0.07}, "Marcus's_barrier_eV": {"HSE06": 0.19, "DD-r²SCAN": 0.29, "HISS": 0.26, "r²SCAN": 0.16}, "emitted_light_eV": {"HSE06": 0.78, "DD-r²SCAN": 1.11, "HISS": 1.12, "r²SCAN": 0.6}, "its_width_at_0_K_eV": {"HSE06": 0.51, "DD-r²SCAN": 0.5, "HISS": 0.51}, "absorbed_light_that_frees_the_carrier_eV": {"DD-r²SCAN": 3.49}, "doubts_on_the_cross_section": "With the coupling at Al_In–Si_In(+1) instead, HSE06 gives 3e-18 cm², though that coupling may be another orbital's. An attractive centre often captures much faster through its hydrogen-like states.", "direct_multiphonon_cross_section_at_300_K_cm²": {"HSE06": 4.1e-17, "DD-r²SCAN": 2e-18, "HISS": 2.4e-18, "r²SCAN": 9.7e-17}, "its_range_among_the_hybrids_in_decades": 1.3, "in_HSE06": {"coupling_eV_per_u½Å": 0.01, "coupling_taken_at": "Al_In–Si_In(+2)", "Sommerfeld_factor_at_300_K": 14.0, "coefficient_at_300_K_cm³_per_s": 1e-09, "cross_section_cm²": {"150 K": 2.1e-17, "450 K": 6.3e-17}, "its_activation_energy_near_300_K_eV": 0.03}}, "hole_capture": {"reaction": "Al_In–Si_In(+1) + h⁺ → Al_In–Si_In(+2)", "centre": "repulsive", "energy_released_eV": {"HSE06": 0.6, "DD-r²SCAN": 1.15, "HISS": 1.09, "r²SCAN": 0.0}, "barrier_rests_on_an_extended_curve_in": "HSE06 and r²SCAN", "barrier_on_the_curves_eV": {"HSE06": 0.05, "DD-r²SCAN": 0.0, "HISS": 0.01}, "Marcus's_barrier_eV": {"HSE06": 0.06, "DD-r²SCAN": 0.0, "HISS": 0.01, "r²SCAN": 0.22}, "absorbed_light_that_frees_the_carrier_eV": {"HSE06": 1.83, "DD-r²SCAN": 2.41, "HISS": 2.43, "r²SCAN": 1.07}, "doubts_on_the_cross_section": "A point charge overstates the repulsion of so heavy or weakly screened a carrier.", "direct_multiphonon_cross_section_at_300_K_cm²": {"HSE06": 1.5e-21, "DD-r²SCAN": 1.3e-20, "HISS": 9.8e-21, "r²SCAN": 2.6e-24}, "its_range_among_the_hybrids_in_decades": 0.9, "in_HSE06": {"coupling_eV_per_u½Å": 0.0076, "coupling_taken_at": "Al_In–Si_In(+2)", "Sommerfeld_factor_at_300_K": 3.1e-06, "coefficient_at_300_K_cm³_per_s": 8e-15, "cross_section_cm²": {"150 K": 1.9e-23, "450 K": 1.2e-20}, "its_activation_energy_near_300_K_eV": 0.14}}, "agreement_between_methods": {"the_level_lies": {"in the gap's lower half": "HSE06, DD-r²SCAN, HISS and r²SCAN"}, "the_lower_barrier_on_the_curves_is": {"the hole's": "HSE06, DD-r²SCAN and HISS", "the electron's": "r²SCAN"}, "the_electron's_capture_is": {"inverted": "HSE06, DD-r²SCAN, HISS and r²SCAN"}, "the_hole's_capture_is": {"not inverted": "HSE06, HISS and r²SCAN", "inverted": "DD-r²SCAN"}, "range_of_λ_among_the_hybrids_as_percent_of_its_mean": 16}, "atoms_in_HSE06": {"orbital_that_takes_the_carrier": "By Löwdin's projections at x = 0.5 and one k-point, which can make like atoms differ, it has 65% on O10 (mostly p), 14% on O12 (mostly p) and 5% on O3 (mostly p), and 6% on the half of the atoms that is furthest from the defect.", "bonds_and_near_distances_that_change_most_Å_from_+2_to_+1": ["O10–O12 2.43 → 2.77", "O3–In4 2.765 → 2.504", "In3–O3 2.342 → 2.543", "In1–O10 2.261 → 2.103", "In3–O10 2.206 → 2.072", "O12–In5 2.294 → 2.172", "In2–O11 2.176 → 2.255"], "columns": "atom | place at x = 0, in Å from the defect's middle | move to x = 1, in Å | moments at x = 0 and 1, in μB | Bader charges likewise", "nearest_atoms": ["Al1 | -1.37 -0.17 1.35 | 0.01 0.01 -0.02 | 0.00 0.00 | 2.57 2.57", "Si1 | 1.37 0.17 -1.35 | 0.01 -0.04 0.00 | 0.00 0.00 | 3.27 3.27", "O1 | 0.67 1.29 -0.37 | 0.03 -0.06 0.06 | 0.02 0.00 | -1.53 -1.54", "O2 | 2.36 -0.78 -0.41 | 0.03 -0.01 0.04 | 0.00 0.00 | -1.53 -1.51", "O3 | 0.44 -0.73 -2.40 | 0.12 -0.20 0.04 | 0.04 0.00 | -1.52 -1.54", "O4 | 2.42 1.00 -2.38 | 0.05 -0.05 0.03 | 0.01 0.00 | -1.51 -1.52", "O5 | -2.60 -1.27 2.16 | 0.01 0.01 -0.01 | 0.00 0.00 | -1.45 -1.45", "O6 | -0.50 -1.31 0.18 | 0.00 -0.02 0.01 | 0.00 0.00 | -1.43 -1.44", "O7 | -2.31 0.86 -0.02 | 0.01 0.00 -0.02 | 0.00 0.00 | -1.42 -1.42", "O8 | 0.02 -0.76 2.60 | 0.01 0.00 0.00 | 0.00 0.00 | -1.42 -1.42", "O9 | -1.99 1.31 2.51 | 0.01 0.00 -0.01 | 0.00 0.00 | -1.42 -1.42", "O10 | -0.43 1.86 -2.76 | 0.14 -0.17 0.01 | 0.71 0.00 | -0.85 -1.30", "In1 | 1.43 2.33 -3.96 | -0.07 -0.03 0.05 | 0.01 0.00 | 1.99 1.98", "In2 | -1.13 2.51 -0.87 | 0.04 -0.03 -0.15 | 0.00 0.00 | 1.99 1.98", "In3 | -1.17 0.11 -3.89 | 0.00 0.06 0.02 | 0.00 0.00 | 1.99 1.97", "In4 | 1.45 -2.85 -3.87 | -0.02 0.06 0.05 | 0.00 0.00 | 1.95 1.96", "O11 | -2.55 3.73 0.25 | 0.03 -0.02 -0.01 | 0.00 0.00 | -1.30 -1.30", "O12 | -2.07 3.63 -2.52 | -0.08 0.10 0.02 | 0.17 0.00 | -1.23 -1.30", "In5 | -3.33 5.11 -1.30 | 0.00 0.00 -0.01 | 0.01 0.00 | 1.97 1.97"]}, "curves_in_HSE06": {"columns": "x | Q in u½Å | the cell's energy in eV above its own minimum, of Al_In–Si_In(+2) | of Al_In–Si_In(+1). Brackets mark a point that the curve leaves out, as one charge's electrons are changing their state there or before it, and a dash one that wasn't obtained.", "points": ["-1.62 | -5.06 | 2.616 | –", "-1.21 | -3.79 | 1.415 | (4.385)", "-0.81 | -2.53 | 0.611 | (3.197)", "-0.41 | -1.27 | 0.149 | 1.983", "0.00 | 0.00 | 0.000 | 1.008", "0.25 | 0.78 | 0.054 | 0.568", "0.50 | 1.56 | 0.209 | 0.253", "0.75 | 2.34 | 0.453 | 0.063", "1.00 | 3.13 | (0.741) | 0.000", "1.37 | 4.29 | (0.940) | 0.141", "1.76 | 5.52 | – | 0.603", "2.16 | 6.76 | – | 1.405", "2.57 | 8.04 | – | 2.606"]}, "host_crystal": {"primitive_cell_Å": ["5.0785 5.0785 5.0785", "5.0785 -5.0785 -5.0785", "-5.0785 5.0785 -5.0785"], "supercell_matrix": [[-1, 1, 0], [-1, -1, -2], [-1, -2, -1]], "nearest_image_Å": 14.4, "means_over_directions_in_r²SCAN": {"optical_permittivity": 4.31, "static_permittivity": 10.5, "mean_longitudinal_optical_phonon_meV": 70}, "masses_of_one_band_and_valley_in_HSE06": {"electron": {"density_of_states": 0.22, "harmonic_mean": 0.22}, "hole": {"density_of_states": 5.0, "harmonic_mean": 4.4}}}, "notes_on_the_results": {"notes_with_values_in_HSE06_unless_they_name_another_method": ["This Al_In–Si_In(+2) lies 0.16 eV above the lowest that was found at that charge, which lies on site 2 of In's 2 kinds (6 O at a mean 2.19 Å in the crystal) and site 2 of In's 2 kinds (6 O at a mean 2.19 Å in the crystal). The level between the two charges' lowest states, which needs a change of site, is at 0.76 eV from the valence band's edge.", "The search for starts, in HSE06 or r²SCAN, met a state well under its own lowest Al_In–Si_In(+2), at this charge or another, in which the host had rearranged further or another defect had formed. That state wasn't taken as a start.", "In HSE06 the carrier changes its orbital on the defect between the minima. The curves keep to one orbital, so barriers beyond that change are less sure."]}, "run_times": ["HSE06 relaxation and search for lower electronic states in our DFT code, 4 runs (160 atoms): 25 to 58 s each on one H100.", "HSE06 in our DFT code: both charges' relaxations, the points of both curves, and the searches for lower electronic states (160 atoms): 221 s on one H100.", "HSE06 relaxation of the perfect supercell, and band edges in the primitive cell, in our DFT code (160 atoms): 18 s on one H200.", "HSE06 electron–phonon couplings with the band edges in our DFT code (160 atoms): 231 s on one H100.", "DD-r²SCAN in our DFT code: both charges' relaxations, the points of both curves, and the searches for lower electronic states (160 atoms): 283 s on one H100.", "DD-r²SCAN relaxation of the perfect supercell, and band edges in the primitive cell, in our DFT code (160 atoms): 17 s on one H100.", "HISS in our DFT code: both charges' relaxations, the points of both curves, and the searches for lower electronic states (160 atoms): 342 s on one H100.", "HISS relaxation of the perfect supercell, and band edges in the primitive cell, in our DFT code (160 atoms): 38 s on one H200.", "r²SCAN in our DFT code: both charges' relaxations, the points of both curves, and the searches for lower electronic states (160 atoms): 900 s on 32 vCPUs (Intel Xeon 6975P-C).", "r²SCAN relaxation of the perfect supercell, and band edges in the primitive cell, in our DFT code (160 atoms): 28 s on 32 vCPUs (AMD EPYC)."]}